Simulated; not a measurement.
{"material": "amorphous SiO₂/largely crystalline HfO₂ with an oxide layer of 75% Nd and 25% In", "family": "dipole layers between amorphous silica and largely crystalline hafnia", "design": {"dopant": "In", "codopant": "Nd", "share": 75}, "added_cations_1e14_per_cm2": {"In": 1.81, "Nd": 5.44}, "method": "Learned potentials made this structure. NEP89 quenched the two films, and PET-MAD relaxed them, and then, with every mass set to 25 u, melted the middle of the stack at 5000 K, held it at 3200 K for 4.5 ps, cooled it to 1400 K in 9 ps and then to 100 K, and relaxed it. r²SCAN in our DFT code at 500 eV (PAW, Γ point, dipole correction) then relaxed it for up to 12 steps, towards 0.12 eV/Å. Atoms tagged 0 stayed where the potentials put them, and those tagged 2 moved as one body. The undoped stacks' and crystalline oxides' values were calculated beforehand in our DFT code, with the same PAW files. A threshold shift is the vacuum step of a blank, which is the same stack with a layer of HfO₂, less this stack's. The learned potential is poor for open 4f shells, so it melted La in place of Nd, and only the DFT relaxation tells the two apart. There Nd is trivalent, with its 4f electrons held in the core, so their levels are left out of the gap.", "check_against_measurements": "This method missed its check: for six elements, differences between mean shifts were 0.32 V off, where 0.25 was allowed and predicting no change gives 0.44. That supports a large change's direction, and not its size. The other quantities are unchecked. No measured shift was compared for In. No measured shift was compared for Nd.", "limits": "There is no silicon channel, gate metal or fixed charge, and the layer was put at the interface by hand. The potentials have no explicit long-range electrostatics. PET-MAD's energies favour large dipoles more than r²SCAN's do, so it probably exaggerates differences between layers. The slab's free faces can set its gap. The melt's height is fixed by an assumed volume for each oxide, which the added thickness mostly repeats.", "note": "This is one small glass. Its step scatters from glass to glass by 0.6 to 1.2 V, depending on the layer, so only the mean of many is a prediction. A state's shares are as our DFT code divides it among the atoms, and another division would give other shares.", "caution": "Some of these results are doubtful; see the notes after them.", "zero_of_the_shifts": "The blank only adds HfO₂ to HfO₂, which should shift nothing, yet its vacuum step lies 0.26 ± 0.05 V from that of the stack with no layer, for an unknown cause. So the zero of these shifts is unsure by about that much, and those from the blank were mostly more negative than the measured ones.", "threshold_shift_of_all_cells_V": {"mean": -0.506, "standard_error": 0.07, "cells": 128, "mean_from_the_stack_with_no_layer": -0.242}, "r2SCAN": {"vacuum_step_hafnia_less_silica_eV": -1.157, "slab_gap_eV": 4.153, "highest_filled_state_shares": {"Si": 0.0, "O": 0.95, "Hf": 0.03, "Nd": 0.02, "In": 0.0}, "lowest_empty_state_shares": {"Si": 0.04, "O": 0.57, "Hf": 0.17, "Nd": 0.05, "In": 0.18}, "threshold_shift_V": -0.444, "largest_force_left_eV_per_angstrom": 0.107, "dopants": {"In": {"effective_coordination_number": 4.93, "oxygen_bond_angstrom": 2.122, "share_of_its_oxygens_on_Si": 0.36, "share_of_its_oxygens_on_Hf": 0.73}, "Nd": {"effective_coordination_number": 5.96, "oxygen_bond_angstrom": 2.428, "share_of_its_oxygens_on_Si": 0.25, "share_of_its_oxygens_on_Hf": 0.75}}, "Si_O_Si_bridges": 45, "oxygens_on_one_Si": 7, "O_O_bonds": 0}, "structure_from_the_learned_potentials": {"cell_angstrom": [10.5, 10.5, 29.0], "elements": "Si Si Si Si O Si O O O O O O O O Si O Si O O O O Si Si O Si O Si Si O Si O Si O O Si O O Si Si O Si O O O Si O Si O O O O O O O O Si O O O Si O O O O O O Si O O O Si O O O O Hf Hf Hf O O Hf O Hf O Hf O O Hf O O Hf Hf O O Hf Hf O O Hf Hf O O O O Hf O O Hf O Hf O O Hf O O O O O O O Hf O O O O Hf Hf O O O O O Hf Hf O O O O O O O O Hf Hf Nd O O O O Nd O Nd Nd O Nd O O O In In O O O Nd", "tags": "10110101010010101001100110010000001010010001110011011111001011010101111012222222211112211112212111111122111221212121221211121121221112221212222211111111111111111111", "positions_angstrom": [[5.965, 1.232, 10.603], [0.029, 0.477, 6.103], [3.334, 0.94, 12.365], [1.326, 0.907, 9.766], [0.359, 4.674, 5.464], [8.797, 1.516, 10.208], [9.82, 3.483, 7.486], [0.842, 0.053, 14.801], [0.684, 6.24, 7.674], [7.493, 1.335, 11.236], [0.181, 1.954, 5.452], [3.672, 9.9, 7.755], [9.821, 7.369, 10.393], [10.15, 7.222, 5.475], [4.801, 3.769, 9.372], [7.643, 7.976, 5.553], [10.303, 6.227, 9.148], [6.54, 6.491, 7.351], [8.519, 3.264, 5.183], [5.626, 0.02, 9.553], [3.023, 9.66, 12.521], [5.299, 6.483, 8.363], [2.772, 0.63, 7.154], [2.792, 2.522, 12.728], [0.579, 8.971, 14.594], [7.267, 3.893, 7.405], [9.726, 9.904, 8.624], [3.504, 3.796, 12.051], [4.418, 3.445, 7.854], [9.18, 8.419, 5.98], [9.658, 9.838, 5.304], [4.358, 3.107, 6.284], [4.987, 6.878, 5.272], [2.139, 1.494, 8.382], [1.401, 5.914, 11.548], [1.559, 10.446, 6.312], [7.895, 3.245, 16.836], [0.732, 6.16, 6.044], [6.57, 6.749, 5.763], [5.309, 7.996, 8.936], [3.713, 6.039, 5.935], [9.44, 8.628, 7.599], [3.912, 6.239, 7.539], [5.836, 2.643, 9.832], [4.535, 9.42, 9.042], [4.96, 4.059, 12.715], [8.556, 4.02, 8.36], [9.779, 0.637, 7.548], [3.782, 10.083, 16.263], [8.236, 6.937, 12.624], [2.232, 6.563, 5.542], [10.437, 1.654, 10.342], [5.45, 5.304, 9.487], [10.274, 8.524, 13.168], [8.44, 2.986, 9.585], [9.7, 7.348, 12.109], [7.074, 5.351, 5.112], [8.817, 5.601, 8.683], [0.11, 6.022, 12.552], [9.993, 3.36, 5.875], [1.888, 7.45, 11.387], [4.895, 1.111, 11.79], [3.708, 4.437, 5.587], [0.69, 9.92, 9.343], [3.584, 1.677, 6.195], [0.85, 5.375, 10.099], [7.146, 3.866, 5.781], [3.576, 3.721, 10.416], [3.318, 9.155, 10.041], [8.59, 10.479, 9.6], [3.174, 8.42, 11.442], [5.812, 2.971, 5.55], [5.523, 3.137, 18.931], [0.617, 6.589, 23.835], [7.621, 6.588, 23.828], [4.12, 10.47, 22.357], [5.869, 2.634, 23.458], [7.62, 10.471, 22.359], [5.87, 4.105, 22.065], [9.372, 6.633, 21.872], [9.369, 2.634, 23.464], [5.427, 8.121, 17.418], [4.034, 9.56, 18.165], [2.64, 2.963, 18.434], [9.111, 2.053, 15.823], [5.871, 6.632, 21.872], [9.37, 4.105, 22.074], [5.835, 6.595, 16.023], [9.356, 5.04, 18.313], [4.419, 3.072, 16.272], [9.434, 6.569, 19.734], [7.62, 5.219, 22.355], [7.616, 3.782, 23.885], [0.722, 5.402, 20.204], [0.62, 5.221, 22.36], [7.441, 4.129, 18.566], [2.177, 0.222, 18.142], [0.499, 7.84, 19.408], [2.122, 6.649, 16.238], [2.129, 1.47, 19.735], [7.87, 2.49, 19.608], [3.852, 0.821, 14.005], [2.366, 1.385, 21.875], [2.369, 9.358, 22.074], [9.367, 1.12, 19.738], [0.621, 0.148, 20.276], [7.752, 7.155, 16.056], [0.618, 10.472, 22.36], [5.872, 1.382, 21.875], [4.143, 4.292, 17.883], [2.366, 6.636, 21.877], [7.626, 0.09, 20.279], [4.12, 5.22, 22.356], [5.29, 7.722, 14.447], [4.121, 6.586, 23.83], [8.755, 3.262, 14.366], [9.369, 9.356, 22.069], [4.12, 3.779, 23.883], [4.053, 0.581, 20.075], [5.87, 9.354, 22.068], [6.022, 1.341, 19.731], [7.632, 5.427, 20.222], [5.984, 5.404, 17.817], [0.619, 1.339, 23.835], [9.503, 0.214, 17.91], [0.69, 4.107, 18.097], [2.37, 2.633, 23.46], [6.557, 5.14, 14.718], [7.618, 9.03, 23.885], [0.616, 9.031, 23.886], [2.285, 5.453, 18.089], [0.413, 2.696, 16.653], [2.386, 6.793, 19.702], [2.368, 7.884, 23.462], [4.12, 9.028, 23.884], [0.62, 3.782, 23.888], [3.83, 8.263, 19.773], [7.62, 1.339, 23.834], [4.025, 5.508, 20.037], [4.119, 1.337, 23.829], [2.37, 4.106, 22.071], [9.369, 1.385, 21.878], [5.87, 7.882, 23.458], [9.369, 7.883, 23.458], [9.029, 5.578, 14.935], [2.392, 8.026, 17.658], [3.886, 5.753, 16.177], [5.827, 0.09, 18.22], [4.464, 7.586, 11.814], [5.952, 7.18, 19.621], [10.359, 8.427, 15.994], [6.059, 2.809, 14.658], [5.991, 6.242, 12.578], [0.596, 5.409, 16.171], [2.507, 1.521, 15.91], [7.656, 0.748, 15.533], [2.526, 5.072, 12.3], [0.312, 2.592, 19.466], [0.582, 9.278, 17.904], [3.922, 9.226, 14.418], [2.016, 8.059, 14.666], [8.171, 7.872, 18.946], [2.369, 0.921, 10.968], [7.651, 9.35, 16.991]]}, "structure_after_r2SCAN": {"cell_angstrom": [10.5, 10.5, 29.0], "elements": "Si Si Si Si O Si O O O O O O O O Si O Si O O O O Si Si O Si O Si Si O Si O Si O O Si O O Si Si O Si O O O Si O Si O O O O O O O O Si O O O Si O O O O O O Si O O O Si O O O O Hf Hf Hf O O Hf O Hf O Hf O O Hf O O Hf Hf O O Hf Hf O O Hf Hf O O O O Hf O O Hf O Hf O O Hf O O O O O O O Hf O O O O Hf Hf O O O O O Hf Hf O O O O O O O O Hf Hf Nd O O O O Nd O Nd Nd O Nd O O O In In O O O Nd", "tags": "10110101010010101001100110010000001010010001110011011111001011010101111012222222211112211112212111111122111221212121221211121121221112221212222211111111111111111111", "positions_angstrom": [[5.943, 1.212, 10.62], [0.029, 0.477, 6.103], [3.322, 0.805, 12.294], [1.322, 0.883, 9.739], [0.359, 4.674, 5.464], [8.796, 1.508, 10.21], [9.82, 3.483, 7.486], [0.49, -0.088, 14.561], [0.684, 6.24, 7.674], [7.48, 1.322, 11.216], [0.181, 1.954, 5.452], [3.672, 9.9, 7.755], [9.791, 7.343, 10.284], [10.15, 7.222, 5.475], [4.736, 3.752, 9.38], [7.643, 7.976, 5.553], [10.298, 6.198, 9.11], [6.54, 6.491, 7.351], [8.519, 3.264, 5.183], [5.533, -0.01, 9.616], [3.041, 9.499, 12.325], [5.299, 6.483, 8.363], [2.772, 0.63, 7.154], [2.694, 2.363, 12.64], [0.307, 8.816, 14.353], [7.267, 3.893, 7.405], [9.726, 9.904, 8.624], [3.341, 3.669, 11.964], [4.418, 3.445, 7.854], [9.18, 8.419, 5.98], [9.658, 9.838, 5.304], [4.358, 3.107, 6.284], [4.987, 6.878, 5.272], [2.139, 1.494, 8.382], [1.275, 5.796, 11.524], [1.559, 10.446, 6.312], [7.534, 2.716, 16.402], [0.732, 6.16, 6.044], [6.57, 6.749, 5.763], [5.358, 8.009, 8.891], [3.713, 6.039, 5.935], [9.44, 8.628, 7.599], [3.912, 6.239, 7.539], [5.769, 2.63, 9.866], [4.496, 9.372, 9.034], [4.823, 3.909, 12.532], [8.556, 4.02, 8.36], [9.779, 0.637, 7.548], [3.4, 9.745, 15.994], [8.068, 6.678, 12.385], [2.232, 6.563, 5.542], [10.444, 1.625, 10.356], [5.413, 5.286, 9.497], [10.004, 8.449, 12.926], [8.443, 2.981, 9.586], [9.517, 7.222, 11.95], [7.074, 5.351, 5.112], [8.817, 5.601, 8.683], [-0.055, 5.925, 12.47], [9.993, 3.36, 5.875], [1.786, 7.314, 11.354], [4.928, 1.087, 11.86], [3.708, 4.437, 5.587], [0.685, 9.904, 9.326], [3.584, 1.677, 6.195], [0.764, 5.269, 10.061], [7.146, 3.866, 5.781], [3.426, 3.686, 10.32], [3.201, 8.951, 9.872], [8.583, 10.478, 9.59], [3.106, 8.227, 11.278], [5.812, 2.971, 5.55], [5.185, 2.765, 18.491], [0.261, 6.136, 23.362], [7.264, 6.136, 23.355], [3.764, 10.017, 21.884], [5.513, 2.182, 22.985], [7.263, 10.019, 21.886], [5.513, 3.652, 21.592], [9.016, 6.181, 21.399], [9.012, 2.181, 22.991], [5.146, 7.786, 17.078], [3.742, 9.193, 17.851], [2.31, 2.595, 17.984], [8.875, 1.623, 15.33], [5.514, 6.18, 21.399], [9.014, 3.652, 21.601], [5.608, 6.26, 15.683], [8.987, 4.665, 17.798], [4.106, 2.784, 15.886], [9.055, 6.161, 19.268], [7.264, 4.767, 21.882], [7.259, 3.329, 23.412], [0.362, 4.959, 19.718], [0.264, 4.769, 21.887], [7.107, 3.694, 18.08], [1.821, -0.113, 17.742], [0.152, 7.417, 19.008], [1.825, 6.356, 15.835], [1.763, 1.123, 19.302], [7.521, 2.126, 19.216], [3.73, 0.622, 13.916], [2.01, 0.932, 21.402], [2.012, 8.905, 21.601], [9.0, 0.752, 19.293], [0.263, -0.258, 19.8], [7.502, 6.879, 15.693], [0.261, 10.019, 21.888], [5.515, 0.929, 21.402], [3.808, 3.968, 17.483], [2.01, 6.183, 21.404], [7.278, -0.306, 19.811], [3.763, 4.768, 21.883], [5.099, 7.423, 14.126], [3.765, 6.134, 23.357], [8.52, 2.947, 13.988], [9.012, 8.904, 21.596], [3.764, 3.327, 23.41], [3.714, 0.159, 19.603], [5.514, 8.901, 21.595], [5.689, 0.975, 19.28], [7.295, 4.994, 19.759], [5.679, 5.046, 17.425], [0.263, 0.887, 23.362], [9.128, -0.151, 17.48], [0.347, 3.766, 17.683], [2.013, 2.181, 22.988], [6.373, 4.821, 14.44], [7.262, 8.578, 23.412], [0.26, 8.579, 23.413], [1.942, 5.102, 17.633], [0.101, 2.372, 16.244], [2.052, 6.413, 19.258], [2.012, 7.432, 22.989], [3.764, 8.576, 23.411], [0.263, 3.329, 23.415], [3.547, 7.827, 19.407], [7.263, 0.886, 23.361], [3.677, 5.072, 19.56], [3.762, 0.885, 23.356], [2.013, 3.654, 21.598], [9.013, 0.932, 21.405], [5.514, 7.43, 22.985], [9.012, 7.43, 22.985], [8.77, 5.27, 14.557], [2.083, 7.669, 17.328], [3.599, 5.501, 15.787], [5.527, -0.229, 17.746], [4.376, 7.337, 11.527], [5.625, 6.706, 19.174], [10.067, 8.194, 15.686], [5.818, 2.463, 14.381], [5.864, 5.998, 12.36], [0.286, 5.14, 15.724], [2.239, 1.248, 15.682], [7.385, 0.354, 15.046], [2.332, 4.899, 12.312], [-0.031, 2.206, 19.026], [0.253, 8.946, 17.594], [3.753, 8.943, 14.213], [1.741, 7.904, 14.376], [7.795, 7.486, 18.566], [2.445, 0.809, 10.856], [7.326, 9.022, 16.619]]}, "notes_on_the_results": {"known_limit": "Where our DFT code holds a lanthanide's 4f shell in the core, it uses pslibrary's PAW files with an added f projector. That projector was set by agreement with VASP, so a repeat in VASP isn't wholly independent. "}, "run_times": ["melt and quench of 2 cells with the learned potential PET-MAD, 64 runs (164 atoms): 2,383 to 6,488 s each on 4 vCPUs (AMD EPYC, Intel Xeon).", "r²SCAN relaxation in our DFT code, 128 runs (164 atoms): 178 to 1,226 s each on 16 vCPUs (AMD EPYC, Intel Xeon).", "HSE06 single point in our DFT code, 4 runs (164 atoms): 500 to 1,017 s each on 16 vCPUs (AMD EPYC, Intel Xeon)."]}